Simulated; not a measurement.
{"formula": "BaGaAs", "space_group": "P3m1", "property": "electric field gradients and quadrupole couplings", "method": {"name": "r²SCAN+rVV10", "program": "dft", "known_error": "In our tests on 74 crystals, 83 quadrupole couplings of various elements lay typically 10% from the measured ones, and within 25% four times in five, though small ones can be far off."}, "notes": ["The gradients are for atoms at rest. Vzz is the tensor's principal value of largest size. A coupling is the size of eQVzz/h, for the isotope's tabulated quadrupole moment Q (Stone, IAEA, INDC(NDS)-0833, 2021)."], "caution": "The crystal's structure or ground state is in some doubt; see the notes after the results.", "values": {"sites": {"Ba": {"Vzz_1e21_V_per_m2": 2.57, "asymmetry": 0.0, "isotope": "137Ba", "quadrupole_coupling_size_MHz": 14.6, "highest_NQR_line_MHz": 7.32}, "Ga": {"Vzz_1e21_V_per_m2": -5.01, "asymmetry": 0.0, "isotope": "69Ga", "quadrupole_coupling_size_MHz": 20.7, "highest_NQR_line_MHz": 10.4}, "As": {"Vzz_1e21_V_per_m2": -7.36, "asymmetry": 0.0, "Vzz_axis": "along c", "isotope": "75As", "quadrupole_coupling_size_MHz": 55.3, "highest_NQR_line_MHz": 27.7}}}, "structure": {"cell": {"a": 4.326, "c": 5.211}, "sites": [["Ba", "1a", 0, 0, 0], ["Ga", "1b", "1/3", "2/3", 0.4008], ["As", "1c", "2/3", "1/3", 0.5809]], "relaxed_in": "r²SCAN+rVV10", "starting_structure": "a calculated one from the Alexandria database"}, "ground_state": {"method": "r²SCAN+rVV10", "program": "dft", "energy_above_hull_meV_per_atom": 121, "magnetic_order": "none"}, "notes_on_the_results": {"notes": ["By Löwdin's projections, As's p orbital along the axis of Vzz holds 1.30 electrons, and the two across it 1.17 each on average. These counts move charge from anions to cations, so they compare only between sites with like neighbours, and to about 0.03 electron. In our tests an imbalance of under 0.2 electron followed the gradient poorly.", "The remaining notes are on the crystal's structure and ground state.", "In r²SCAN+rVV10, a gap as narrow as this crystal's is often half the real one, or less."]}, "run_times": {"this_property": ["r²SCAN+rVV10 single point with electric field gradients (3 atoms, 525 k-points): 15 s on 4 vCPUs (Intel Xeon).", "r²SCAN+rVV10 single point (3 atoms, 525 k-points): 15 s on 4 vCPUs (Intel Xeon).", "Together these used 2.0 vCPU-minutes."]}}